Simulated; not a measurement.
{"formula": "SrCuScS3", "space_group": "C2/m", "property": "refractive index and optical absorption", "method": {"name": "r²SCAN by independent particles, moved to HSE06's gap, without excitons, local fields, phonons or spin–orbit coupling", "program": "dft", "known_error": "In our tests on 54 crystals with direct gaps over 1.2 eV, it missed the refractive index measured below the gap by 3% on average, while Abbe numbers were about a quarter too high, and absorption near the edge was often only half the measured."}, "notes": ["The onsets share the error of HSE06's gap. In our tests on 80 compounds of Cu or Ag, HSE06 missed the measured gap by 0.35 eV on average, and was usually too narrow.", "Coordinates of k are in the reciprocal axes of the conventional cell.", "The remaining notes are on the crystal's structure and ground state.", "r²SCAN puts Cu's and Ag's filled d levels too high, so such a compound's gap is typically 0.6 to 1.1 eV too narrow, and can close."], "caution": "Some of these results are doubtful; see the notes after them.", "values": {"refractive_index_at_long_wavelengths": 2.56, "electronic_permittivity": 6.56, "refractive_index_at_589_nm": 2.82, "refractive_index_at_589_nm_by_polarisation": {"at 38° from c": 2.75, "along b": 2.84, "at 25° from a": 2.86}, "birefringence_at_long_wavelengths": 0.06, "birefringence_at_589_nm": 0.113, "abbe_number": null, "onset_of_direct_absorption_at_1_per_μm_eV": 2.34, "onset_above_band_gap_eV": 0.96, "onset_of_direct_absorption_at_10_per_μm_eV": 2.82, "direct_absorption_at_589_nm_per_μm": 0.68, "efficiency_of_an_ideal_solar_cell_0.5_μm_thick_by_direct_absorption_percent": 12.0}, "structure": {"cell": {"a": 16.734, "b": 3.816, "c": 7.843, "beta": 102.3}, "sites": [["Sr", "4i", 0.1329, 0, 0.5725], ["Cu", "4i", 0.4662, 0, 0.7929], ["Sc", "4i", 0.1637, 0, 0.0808], ["S", "2a", 0, 0, 0], ["S", "2d", 0, 0.5, 0.5], ["S", "4i", 0.3236, 0, 0.1337], ["S", "4i", 0.3258, 0, 0.6938]], "relaxed_in": "r²SCAN", "starting_structure": "a calculated one from the Open Quantum Materials Database"}, "ground_state": {"method": "r²SCAN", "program": "dft", "energy_above_hull_meV_per_atom": 90, "magnetic_order": "none"}, "notes_on_the_results": {"notes": ["Every transition is moved up by 0.82 eV, which makes the least direct gap 1.45 eV, as in HSE06. The band gap in HSE06 is 1.38 eV, and without phonons nothing is absorbed between the two.", "The transition across r²SCAN's least direct gap, at the zone-boundary point k = (1, 0, 0), is forbidden or nearly so: its Kane energy 2|p|²/m is under 0.01 eV. The first transition at that point whose mean Kane energy is 1 eV or more lies 1.97 eV higher.", "Direct absorption that is under 1 per μm, but can still matter in a thick piece, begins at the least direct gap of 1.45 eV.", "Some polarisation reaches 1 per μm at 2.19 eV, and at 2.63 eV all of them do, a spread of 0.43 eV. The first polarisation lies at 33° from c and the last at 47° from a, 88° apart.", "Up to 8 eV, the mean ε₂, smoothed by 0.1 eV, has peaks of 5.9 at 3.5 eV, 6.5 at 4.6 eV and 7.1 at 6.7 eV.", "Light of 589 nm lies above the direct gap, so the index there is the real part of a complex one, which we haven't tested and which can change fast with the wavelength. The mean index rises by 0.2853 from 656 to 486 nm, for an Abbe number of 6.4, which doesn't count, since the crystal absorbs at or near those wavelengths.", "Sunlight (AM1.5G) offers 33.6 mA/cm² above the band gap of 1.38 eV, of which a film 500 nm thick on a mirror, with no reflection at its front, absorbs 12.4 by direct transitions. With only the radiative loss of a perfect absorber with that gap, a film's efficiency would be 12.0%. That is as uncertain as the absorption near the edge.", "The shift exceeds the gap that it corrects, so the strength of the absorption near the edge is uncertain.", "The remaining notes are on the crystal's structure and ground state.", "The crystal lies 90 meV per atom above another structure of this formula, one from Alexandria in space group Cmcm."]}, "run_times": {"this_property": ["HSE06 single point with band energies (12 atoms, 80 k-points, bands at 3 k-points): 42 s on 16 vCPUs (Intel Xeon).", "r²SCAN single point with independent-particle optics (12 atoms, 162 k-points, 126 bands, k·p interpolation between the k-points): 2.7 min on 4 vCPUs (Intel Xeon).", "r²SCAN single point with independent-particle optics (12 atoms, 162 k-points, 1 k-point for the optics, 38 empty bands): 54 s on 4 vCPUs (Intel Xeon).", "Together these used 26 vCPU-minutes."]}}